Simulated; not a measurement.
{"material": "amorphous Hf₀.₈Zr₀.₂O₂ on 4H-SiC", "family": "amorphous insulators on GaN and silicon carbide", "design": {"channel": "4H-SiC", "host": "Hf", "guest": "Zr", "share": 0.2, "nitrogen": 0}, "what": "one periodic stack of amorphous Hf₀.₈Zr₀.₂O₂ and 4H-SiC(0001), with two interfaces", "formula": "Hf24Zr6C120H24O72Si120", "method": "Quenched from the melt with the learned potential PET-MAD, and partly relaxed in r²SCAN with the channel's inner planes held. The barriers use this stack's line-up, HSE06 edges for the channel, and dielectric-dependent PBE0 edges for the vibrating glass. The channel is two mirrored halves, whose backs are capped with hydrogen and face each other across a gap.", "check_against_measurements": {"summary": "Barriers for holes were compared with 18 photoemission values from three groups, mostly of simple oxides on GaN. A change of insulator within one group's values was 0.63 eV off, against 1.03 eV for predicting no change, but among the metal oxides alone it was hardly better than predicting no change. Barriers for electrons failed the same check (1.6 eV off, no better than no change), and oxynitrides, the interface's own dipole and the other properties are unchecked.", "properties": {"barrier for holes": {"bar": "missed, with an error in a change of 0.63 eV, where 0.5 was allowed and predicting no change gives 1.03", "least_change_taken_as_resolved": "0.65 eV"}}, "failed": {"barrier for electrons": "an error in a change of 1.63 eV, against a bar of 0.50 and 1.60 for predicting no change"}}, "known_limit": "Against 12 measured cases on GaN and SiC, ten of this method's conduction edges were within about 0.8 eV, as often high as low. MgO's was about 3 eV too low, and that of an oxide of Al and Ti 1.5 eV too high. So a change in the barrier for electrons between insulators was no better than predicting none.", "caveats": ["By our own rule, a cell is partly crystallised if its cations' strongest Bragg peak is over half a perfect crystal's. Glassy ones have 0.15 to 0.4 of it, and some lie between.", "The hybrid's gaps of these glasses can miss those of real films by about 2 eV either way. Silica's is 9.9 eV against a measured 8.9 (Afanas'ev and Stesmans, 2000), and MgO's barriers on GaN are 2.3 eV for holes and 0.1 for electrons, against a measured 1.2 and 2.8 (Supardan and colleagues, 2019)."], "against_photoemission": "This very pair wasn't compared. In the check's HfO₂ on 4H-SiC, the insulator's conduction edge over the channel's valence edge is 0.23 eV above one group's measured value, and the barrier for holes is 0.57 eV above one group's measured value. This design may miss by another amount.", "quench_ps": 13.8, "partly_crystallised": false, "strongest_bragg_peak_of_the_cations": 0.251, "barriers_ev": {"electrons": 0.846, "holes": 2.082}, "r2scan_gap_at_one_k_point_ev": 2.888, "largest_force_left_ev_angstrom": 0.088, "structure_from_learned_potential": {"lattice_angstrom": [[9.228, 5.328, 0.0], [-9.228, 5.328, 0.0], [0.0, 0.0, 43.441]], "sites_fractional": [["Si", 0.0015, 0.5091, 0.6302], ["Si", 0.169, 0.8365, 0.6313], ["Si", 0.9996, 0.0011, 0.6317], ["Si", 0.165, 0.3342, 0.6316], ["Si", 0.3315, 0.6671, 0.6304], ["Si", 0.3322, 0.1674, 0.6302], ["Si", 0.5012, 0.4978, 0.6322], ["Si", 0.6674, 0.8331, 0.6308], ["Si", 0.5018, 0.0004, 0.6308], ["Si", 0.6663, 0.3319, 0.63], ["Si", 0.8319, 0.6681, 0.6321], ["Si", 0.8333, 0.166, 0.6304], ["C", 0.1679, 0.6709, 0.6158], ["C", 0.3345, 0.0015, 0.6166], ["C", 0.1648, 0.1672, 0.6168], ["C", 0.334, 0.4996, 0.6177], ["C", 0.5009, 0.8328, 0.6162], ["C", 0.4992, 0.333, 0.6161], ["C", 0.6653, 0.6661, 0.6169], ["C", 0.8337, 0.9996, 0.6167], ["C", 0.668, 0.1663, 0.6161], ["C", 0.8324, 0.5022, 0.6167], ["C", 0.0004, 0.8347, 0.6174], ["C", 0.999, 0.3372, 0.617], ["Si", 0.1669, 0.6676, 0.5726], ["Si", 0.3335, 0.0001, 0.573], ["Si", 0.1661, 0.1666, 0.5731], ["Si", 0.3337, 0.4998, 0.5735], ["Si", 0.5003, 0.8331, 0.5729], ["Si", 0.4997, 0.3334, 0.5729], ["Si", 0.6661, 0.6663, 0.5732], ["Si", 0.8333, 0.9997, 0.5729], ["Si", 0.6669, 0.1664, 0.5728], ["Si", 0.8331, 0.5006, 0.573], ["Si", 1.0, 0.8336, 0.5734], ["Si", 0.9997, 0.3342, 0.5732], ["C", 0.1667, 0.5, 0.5585], ["C", 0.3333, 0.8333, 0.5585], ["C", 0.1667, 1.0, 0.5585], ["C", 0.3333, 0.3333, 0.5585], ["C", 0.5, 0.6667, 0.5585], ["C", 0.5, 0.1667, 0.5585], ["C", 0.6667, 0.5, 0.5585], ["C", 0.8333, 0.8333, 0.5585], ["C", 0.6667, 1.0, 0.5585], ["C", 0.8333, 0.3333, 0.5585], ["C", 0.0, 0.6667, 0.5585], ["C", 0.0, 0.1667, 0.5585], ["Si", 0.1667, 0.5, 0.5149], ["Si", 0.3333, 0.8333, 0.5149], ["Si", 0.1667, 1.0, 0.5149], ["Si", 0.3333, 0.3333, 0.5149], ["Si", 0.5, 0.6667, 0.5149], ["Si", 0.5, 0.1667, 0.5149], ["Si", 0.6667, 0.5, 0.5149], ["Si", 0.8333, 0.8333, 0.5149], ["Si", 0.6667, 1.0, 0.5149], ["Si", 0.8333, 0.3333, 0.5149], ["Si", 0.0, 0.6667, 0.5149], ["Si", 0.0, 0.1667, 0.5149], ["C", 0.1667, 0.6667, 0.5004], ["C", 0.3333, 0.0, 0.5004], ["C", 0.1667, 0.1667, 0.5004], ["C", 0.3333, 0.5, 0.5004], ["C", 0.5, 0.8333, 0.5004], ["C", 0.5, 0.3333, 0.5004], ["C", 0.6667, 0.6667, 0.5004], ["C", 0.8333, 0.0, 0.5004], ["C", 0.6667, 0.1667, 0.5004], ["C", 0.8333, 0.5, 0.5004], ["C", 0.0, 0.8333, 0.5004], ["C", 0.0, 0.3333, 0.5004], ["Si", 0.1667, 0.6667, 0.4569], ["Si", 0.3333, 0.0, 0.4569], ["Si", 0.1667, 0.1667, 0.4569], ["Si", 0.3333, 0.5, 0.4569], ["Si", 0.5, 0.8333, 0.4569], ["Si", 0.5, 0.3333, 0.4569], ["Si", 0.6667, 0.6667, 0.4569], ["Si", 0.8333, 0.0, 0.4569], ["Si", 0.6667, 0.1667, 0.4569], ["Si", 0.8333, 0.5, 0.4569], ["Si", 0.0, 0.8333, 0.4569], ["Si", 0.0, 0.3333, 0.4569], ["C", 1.0, 0.5, 0.4426], ["C", 0.1667, 0.8333, 0.4426], ["C", 0.0, 0.0, 0.4426], ["C", 0.1667, 0.3333, 0.4426], ["C", 0.3333, 0.6667, 0.4426], ["C", 0.3333, 0.1667, 0.4426], ["C", 0.5, 0.5, 0.4426], ["C", 0.6667, 0.8333, 0.4426], ["C", 0.5, 1.0, 0.4426], ["C", 0.6667, 0.3333, 0.4426], ["C", 0.8333, 0.6667, 0.4426], ["C", 0.8333, 0.1667, 0.4426], ["Si", 1.0, 0.5, 0.399], ["Si", 0.1667, 0.8333, 0.399], ["Si", 0.0, 0.0, 0.399], ["Si", 0.1667, 0.3333, 0.399], ["Si", 0.3333, 0.6667, 0.399], ["Si", 0.3333, 0.1667, 0.399], ["Si", 0.5, 0.5, 0.399], ["Si", 0.6667, 0.8333, 0.399], ["Si", 0.5, 1.0, 0.399], ["Si", 0.6667, 0.3333, 0.399], ["Si", 0.8333, 0.6667, 0.399], ["Si", 0.8333, 0.1667, 0.399], ["C", 0.1667, 0.6667, 0.3845], ["C", 0.3333, 0.0, 0.3845], ["C", 0.1667, 0.1667, 0.3845], ["C", 0.3333, 0.5, 0.3845], ["C", 0.5, 0.8333, 0.3845], ["C", 0.5, 0.3333, 0.3845], ["C", 0.6667, 0.6667, 0.3845], ["C", 0.8333, 0.0, 0.3845], ["C", 0.6667, 0.1667, 0.3845], ["C", 0.8333, 0.5, 0.3845], ["C", 0.0, 0.8333, 0.3845], ["C", 0.0, 0.3333, 0.3845], ["H", 0.1667, 0.6667, 0.3598], ["H", 0.3333, 0.0, 0.3598], ["H", 0.1667, 0.1667, 0.3598], ["H", 0.3333, 0.5, 0.3598], ["H", 0.5, 0.8333, 0.3598], ["H", 0.5, 0.3333, 0.3598], ["H", 0.6667, 0.6667, 0.3598], ["H", 0.8333, 0.0, 0.3598], ["H", 0.6667, 0.1667, 0.3598], ["H", 0.8333, 0.5, 0.3598], ["H", 0.0, 0.8333, 0.3598], ["H", 0.0, 0.3333, 0.3598], ["Si", 0.0008, 0.5018, 0.9995], ["Si", 0.1695, 0.8349, 0.0005], ["Si", 0.0032, 0.0002, 0.9987], ["Si", 0.1635, 0.3336, 0.9987], ["Si", 0.3345, 0.669, 0.0002], ["Si", 0.3342, 0.1701, 0.9989], ["Si", 0.5025, 0.5008, 0.9992], ["Si", 0.6674, 0.8355, 0.0001], ["Si", 0.5006, 0.9987, 0.0008], ["Si", 0.6676, 0.3369, 0.999], ["Si", 0.8357, 0.669, 0.9997], ["Si", 0.8355, 0.1695, 0.0008], ["C", 0.1669, 0.6676, 0.0145], ["C", 0.3348, 0.0025, 0.0139], ["C", 0.1665, 0.1684, 0.0137], ["C", 0.3331, 0.4997, 0.0128], ["C", 0.5009, 0.8337, 0.0154], ["C", 0.5007, 0.3341, 0.0142], ["C", 0.6687, 0.6687, 0.0139], ["C", 0.8366, 0.002, 0.0138], ["C", 0.6672, 0.1683, 0.0137], ["C", 0.8347, 0.5022, 0.0141], ["C", 0.002, 0.8344, 0.014], ["C", 0.0006, 0.3357, 0.0146], ["Si", 0.1664, 0.6667, 0.0579], ["Si", 0.3336, 0.0006, 0.0578], ["Si", 0.1665, 0.1672, 0.0574], ["Si", 0.3332, 0.4995, 0.0573], ["Si", 0.5001, 0.8332, 0.0583], ["Si", 0.5, 0.3334, 0.0576], ["Si", 0.667, 0.6668, 0.0577], ["Si", 0.8343, 0.0005, 0.0577], ["Si", 0.6667, 0.1672, 0.0577], ["Si", 0.8335, 0.5005, 0.0577], ["Si", 0.0002, 0.8334, 0.0578], ["Si", 0.0003, 0.3337, 0.058], ["C", 0.1667, 0.5, 0.0723], ["C", 0.3333, 0.8333, 0.0723], ["C", 0.1667, 1.0, 0.0723], ["C", 0.3333, 0.3333, 0.0723], ["C", 0.5, 0.6667, 0.0723], ["C", 0.5, 0.1667, 0.0723], ["C", 0.6667, 0.5, 0.0723], ["C", 0.8333, 0.8333, 0.0723], ["C", 0.6667, 1.0, 0.0723], ["C", 0.8333, 0.3333, 0.0723], ["C", 0.0, 0.6667, 0.0723], ["C", 0.0, 0.1667, 0.0723], ["Si", 0.1667, 0.5, 0.1159], ["Si", 0.3333, 0.8333, 0.1159], ["Si", 0.1667, 1.0, 0.1159], ["Si", 0.3333, 0.3333, 0.1159], ["Si", 0.5, 0.6667, 0.1159], ["Si", 0.5, 0.1667, 0.1159], ["Si", 0.6667, 0.5, 0.1159], ["Si", 0.8333, 0.8333, 0.1159], ["Si", 0.6667, 1.0, 0.1159], ["Si", 0.8333, 0.3333, 0.1159], ["Si", 0.0, 0.6667, 0.1159], ["Si", 0.0, 0.1667, 0.1159], ["C", 0.1667, 0.6667, 0.1304], ["C", 0.3333, 0.0, 0.1304], ["C", 0.1667, 0.1667, 0.1304], ["C", 0.3333, 0.5, 0.1304], ["C", 0.5, 0.8333, 0.1304], ["C", 0.5, 0.3333, 0.1304], ["C", 0.6667, 0.6667, 0.1304], ["C", 0.8333, 0.0, 0.1304], ["C", 0.6667, 0.1667, 0.1304], ["C", 0.8333, 0.5, 0.1304], ["C", 0.0, 0.8333, 0.1304], ["C", 0.0, 0.3333, 0.1304], ["Si", 0.1667, 0.6667, 0.1739], ["Si", 0.3333, 0.0, 0.1739], ["Si", 0.1667, 0.1667, 0.1739], ["Si", 0.3333, 0.5, 0.1739], ["Si", 0.5, 0.8333, 0.1739], ["Si", 0.5, 0.3333, 0.1739], ["Si", 0.6667, 0.6667, 0.1739], ["Si", 0.8333, 0.0, 0.1739], ["Si", 0.6667, 0.1667, 0.1739], ["Si", 0.8333, 0.5, 0.1739], ["Si", 0.0, 0.8333, 0.1739], ["Si", 0.0, 0.3333, 0.1739], ["C", 1.0, 0.5, 0.1882], ["C", 0.1667, 0.8333, 0.1882], ["C", 0.0, 0.0, 0.1882], ["C", 0.1667, 0.3333, 0.1882], ["C", 0.3333, 0.6667, 0.1882], ["C", 0.3333, 0.1667, 0.1882], ["C", 0.5, 0.5, 0.1882], ["C", 0.6667, 0.8333, 0.1882], ["C", 0.5, 1.0, 0.1882], ["C", 0.6667, 0.3333, 0.1882], ["C", 0.8333, 0.6667, 0.1882], ["C", 0.8333, 0.1667, 0.1882], ["Si", 1.0, 0.5, 0.2318], ["Si", 0.1667, 0.8333, 0.2318], ["Si", 0.0, 0.0, 0.2318], ["Si", 0.1667, 0.3333, 0.2318], ["Si", 0.3333, 0.6667, 0.2318], ["Si", 0.3333, 0.1667, 0.2318], ["Si", 0.5, 0.5, 0.2318], ["Si", 0.6667, 0.8333, 0.2318], ["Si", 0.5, 1.0, 0.2318], ["Si", 0.6667, 0.3333, 0.2318], ["Si", 0.8333, 0.6667, 0.2318], ["Si", 0.8333, 0.1667, 0.2318], ["C", 0.1667, 0.6667, 0.2464], ["C", 0.3333, 0.0, 0.2464], ["C", 0.1667, 0.1667, 0.2464], ["C", 0.3333, 0.5, 0.2464], ["C", 0.5, 0.8333, 0.2464], ["C", 0.5, 0.3333, 0.2464], ["C", 0.6667, 0.6667, 0.2464], ["C", 0.8333, 0.0, 0.2464], ["C", 0.6667, 0.1667, 0.2464], ["C", 0.8333, 0.5, 0.2464], ["C", 0.0, 0.8333, 0.2464], ["C", 0.0, 0.3333, 0.2464], ["H", 0.1667, 0.6667, 0.271], ["H", 0.3333, 0.0, 0.271], ["H", 0.1667, 0.1667, 0.271], ["H", 0.3333, 0.5, 0.271], ["H", 0.5, 0.8333, 0.271], ["H", 0.5, 0.3333, 0.271], ["H", 0.6667, 0.6667, 0.271], ["H", 0.8333, 0.0, 0.271], ["H", 0.6667, 0.1667, 0.271], ["H", 0.8333, 0.5, 0.271], ["H", 0.0, 0.8333, 0.271], ["H", 0.0, 0.3333, 0.271], ["O", 0.8222, 0.6714, 0.6694], ["O", 0.9984, 0.2519, 0.841], ["O", 0.549, 0.6884, 0.8479], ["Hf", 0.9741, 0.3439, 0.9303], ["Zr", 0.4012, 0.5318, 0.8843], ["O", 0.5672, 0.6663, 0.7878], ["O", 0.6488, 0.9744, 0.7245], ["O", 0.7581, 0.9206, 0.9022], ["O", 0.3322, 0.6819, 0.963], ["O", 0.7919, 0.1906, 0.905], ["O", 0.6713, 0.372, 0.8971], ["O", 0.7618, 0.3242, 0.8429], ["O", 0.5105, 0.9766, 0.9056], ["Hf", 0.1879, 0.6665, 0.8699], ["O", 0.5467, 0.3418, 0.7876], ["O", 0.1412, 0.3221, 0.9603], ["O", 0.0624, 0.8153, 0.7231], ["O", 0.3421, 0.8413, 0.7223], ["Hf", 0.0789, 0.4633, 0.7618], ["Hf", 0.8584, 0.0278, 0.704], ["O", 0.2489, 0.5199, 0.8513], ["Zr", 0.004, 0.36, 0.6931], ["O", 0.0006, 0.4851, 0.8941], ["O", 0.8445, 0.1621, 0.6686], ["O", 0.3495, 0.1072, 0.7235], ["Hf", 0.1946, 0.1926, 0.9304], ["O", 0.1084, 0.01, 0.9062], ["O", 0.9282, 0.2148, 0.7259], ["Hf", 0.9887, 0.6862, 0.7965], ["O", 0.7141, 0.0714, 0.8476], ["O", 0.4904, 0.8608, 0.779], ["Hf", 0.1922, 0.3522, 0.8199], ["Hf", 0.3368, 0.8224, 0.9332], ["Hf", 0.6054, 0.5301, 0.81], ["O", 0.6624, 0.17, 0.7795], ["O", 0.3337, 0.6657, 0.9027], ["O", 0.6136, 0.2188, 0.7269], ["O", 0.3392, 0.3434, 0.9026], ["O", 0.9994, 0.0056, 0.6705], ["O", 0.5222, 0.6872, 0.7219], ["O", 0.4049, 0.3949, 0.831], ["O", 0.8132, 0.0043, 0.7838], ["O", 0.8423, 0.6732, 0.9608], ["O", 0.5066, 0.9919, 0.6679], ["Hf", 0.4747, 0.0281, 0.7513], ["O", 0.2602, 0.5289, 0.7916], ["O", 0.6573, 0.3202, 0.6671], ["O", 0.0119, 0.531, 0.6684], ["Hf", 0.1619, 0.0013, 0.7009], ["O", 0.0552, 0.0685, 0.73], ["Hf", 0.7343, 0.381, 0.7576], ["Zr", 0.6116, 0.1598, 0.8744], ["O", 0.5141, 0.4894, 0.6704], ["O", 0.8962, 0.9361, 0.8521], ["O", 0.8345, 0.174, 0.9622], ["O", 0.4991, 0.9851, 0.9627], ["O", 0.7499, 0.6009, 0.8442], ["O", 0.1708, 0.7896, 0.9045], ["O", 0.0207, 0.6363, 0.8406], ["O", 0.1762, 0.8364, 0.9618], ["O", 0.0149, 0.9921, 0.9608], ["Hf", 0.4831, 0.8244, 0.6945], ["O", 0.0385, 0.2688, 0.7838], ["O", 0.3281, 0.7983, 0.8392], ["O", 0.1497, 0.332, 0.6689], ["O", 0.9006, 0.4121, 0.7894], ["O", 0.6314, 0.4686, 0.7246], ["O", 0.0103, 0.8752, 0.7905], ["Hf", 0.0248, 0.8333, 0.93], ["O", 0.0484, 0.2332, 0.9056], ["O", 0.5191, 0.5029, 0.9618], ["O", 0.9202, 0.4697, 0.7294], ["Hf", 0.8953, 0.0982, 0.8739], ["O", 0.6684, 0.8503, 0.9628], ["Zr", 0.1285, 0.6901, 0.7081], ["Hf", 0.6482, 0.8338, 0.7581], ["O", 0.1223, 0.6684, 0.7682], ["O", 0.6708, 0.8346, 0.6698], ["Hf", 0.3864, 0.181, 0.8126], ["Hf", 0.5103, 0.2851, 0.6983], ["Zr", 0.6702, 0.5076, 0.934], ["O", 0.1702, 0.8432, 0.6695], ["O", 0.1711, 0.515, 0.7199], ["Hf", 0.7457, 0.7604, 0.8725], ["O", 0.3511, 0.0289, 0.7839], ["O", 0.6736, 0.3545, 0.9616], ["O", 0.8645, 0.6821, 0.9002], ["O", 0.0004, 0.4929, 0.9619], ["Hf", 0.8427, 0.4997, 0.8694], ["Hf", 0.8204, 0.2031, 0.8089], ["Hf", 0.6713, 0.6453, 0.7007], ["O", 0.7986, 0.8341, 0.7268], ["Hf", 0.0185, 0.0522, 0.7758], ["O", 0.3256, 0.1746, 0.9615], ["Hf", 0.4156, 0.7124, 0.8139], ["Zr", 0.6799, 0.0031, 0.9345], ["O", 0.7847, 0.5788, 0.781], ["O", 0.3255, 0.6751, 0.6679], ["O", 0.1896, 0.1644, 0.806], ["O", 0.3274, 0.1661, 0.6683], ["O", 0.443, 0.1336, 0.8515], ["O", 0.5952, 0.6117, 0.9036]]}, "structure_after_r2scan": {"lattice_angstrom": [[9.228, 5.328, 0.0], [-9.228, 5.328, 0.0], [0.0, 0.0, 43.441]], "sites_fractional": [["Si", 0.0003, 0.5079, 0.6301], ["Si", 0.168, 0.8358, 0.6311], ["Si", 0.9989, 0.0003, 0.6316], ["Si", 0.1641, 0.3338, 0.6318], ["Si", 0.3301, 0.6665, 0.6305], ["Si", 0.3314, 0.1669, 0.6303], ["Si", 0.5003, 0.4973, 0.6321], ["Si", 0.6667, 0.8327, 0.6307], ["Si", 0.5009, 0.0001, 0.6309], ["Si", 0.6653, 0.331, 0.6302], ["Si", 0.8311, 0.6673, 0.632], ["Si", 0.8323, 0.1652, 0.6304], ["C", 0.1668, 0.6699, 0.6158], ["C", 0.3339, 0.0012, 0.6166], ["C", 0.1644, 0.167, 0.617], ["C", 0.3331, 0.4994, 0.6178], ["C", 0.4998, 0.8322, 0.6164], ["C", 0.4986, 0.3324, 0.6163], ["C", 0.6648, 0.6658, 0.6169], ["C", 0.8331, 0.9991, 0.6167], ["C", 0.6672, 0.1658, 0.6161], ["C", 0.8314, 0.5013, 0.6168], ["C", 0.9996, 0.834, 0.6174], ["C", 0.9983, 0.3363, 0.617], ["Si", 0.1667, 0.6675, 0.5727], ["Si", 0.3334, 0.0001, 0.5731], ["Si", 0.166, 0.1666, 0.5732], ["Si", 0.3335, 0.4997, 0.5735], ["Si", 0.5001, 0.8329, 0.573], ["Si", 0.4995, 0.3332, 0.5729], ["Si", 0.666, 0.6662, 0.5732], ["Si", 0.8332, 0.9995, 0.573], ["Si", 0.6668, 0.1663, 0.5728], ["Si", 0.8328, 0.5003, 0.5731], ["Si", 0.9998, 0.8334, 0.5734], ["Si", 0.9995, 0.334, 0.5732], ["C", 0.1667, 0.5, 0.5585], ["C", 0.3333, 0.8333, 0.5585], ["C", 0.1667, 1.0, 0.5585], ["C", 0.3333, 0.3333, 0.5585], ["C", 0.5, 0.6667, 0.5585], ["C", 0.5, 0.1667, 0.5585], ["C", 0.6667, 0.5, 0.5585], ["C", 0.8333, 0.8333, 0.5585], ["C", 0.6667, 1.0, 0.5585], ["C", 0.8333, 0.3333, 0.5585], ["C", 0.0, 0.6667, 0.5585], ["C", 0.0, 0.1667, 0.5585], ["Si", 0.1667, 0.5, 0.5149], ["Si", 0.3333, 0.8333, 0.5149], ["Si", 0.1667, 1.0, 0.5149], ["Si", 0.3333, 0.3333, 0.5149], ["Si", 0.5, 0.6667, 0.5149], ["Si", 0.5, 0.1667, 0.5149], ["Si", 0.6667, 0.5, 0.5149], ["Si", 0.8333, 0.8333, 0.5149], ["Si", 0.6667, 1.0, 0.5149], ["Si", 0.8333, 0.3333, 0.5149], ["Si", 0.0, 0.6667, 0.5149], ["Si", 0.0, 0.1667, 0.5149], ["C", 0.1667, 0.6667, 0.5004], ["C", 0.3333, 0.0, 0.5004], ["C", 0.1667, 0.1667, 0.5004], ["C", 0.3333, 0.5, 0.5004], ["C", 0.5, 0.8333, 0.5004], ["C", 0.5, 0.3333, 0.5004], ["C", 0.6667, 0.6667, 0.5004], ["C", 0.8333, 0.0, 0.5004], ["C", 0.6667, 0.1667, 0.5004], ["C", 0.8333, 0.5, 0.5004], ["C", 0.0, 0.8333, 0.5004], ["C", 0.0, 0.3333, 0.5004], ["Si", 0.1667, 0.6667, 0.4569], ["Si", 0.3333, 0.0, 0.4569], ["Si", 0.1667, 0.1667, 0.4569], ["Si", 0.3333, 0.5, 0.4569], ["Si", 0.5, 0.8333, 0.4569], ["Si", 0.5, 0.3333, 0.4569], ["Si", 0.6667, 0.6667, 0.4569], ["Si", 0.8333, 0.0, 0.4569], ["Si", 0.6667, 0.1667, 0.4569], ["Si", 0.8333, 0.5, 0.4569], ["Si", 0.0, 0.8333, 0.4569], ["Si", 0.0, 0.3333, 0.4569], ["C", 1.0, 0.5, 0.4426], ["C", 0.1667, 0.8333, 0.4426], ["C", 0.0, 0.0, 0.4426], ["C", 0.1667, 0.3333, 0.4426], ["C", 0.3333, 0.6667, 0.4426], ["C", 0.3333, 0.1667, 0.4426], ["C", 0.5, 0.5, 0.4426], ["C", 0.6667, 0.8333, 0.4426], ["C", 0.5, 1.0, 0.4426], ["C", 0.6667, 0.3333, 0.4426], ["C", 0.8333, 0.6667, 0.4426], ["C", 0.8333, 0.1667, 0.4426], ["Si", 1.0, 0.5, 0.399], ["Si", 0.1667, 0.8333, 0.399], ["Si", 0.0, 0.0, 0.399], ["Si", 0.1667, 0.3333, 0.399], ["Si", 0.3333, 0.6667, 0.399], ["Si", 0.3333, 0.1667, 0.399], ["Si", 0.5, 0.5, 0.399], ["Si", 0.6667, 0.8333, 0.399], ["Si", 0.5, 1.0, 0.399], ["Si", 0.6667, 0.3333, 0.399], ["Si", 0.8333, 0.6667, 0.399], ["Si", 0.8333, 0.1667, 0.399], ["C", 0.1667, 0.6667, 0.3845], ["C", 0.3333, 0.0, 0.3845], ["C", 0.1667, 0.1667, 0.3845], ["C", 0.3333, 0.5, 0.3845], ["C", 0.5, 0.8333, 0.3845], ["C", 0.5, 0.3333, 0.3845], ["C", 0.6667, 0.6667, 0.3845], ["C", 0.8333, 0.0, 0.3845], ["C", 0.6667, 0.1667, 0.3845], ["C", 0.8333, 0.5, 0.3845], ["C", 0.0, 0.8333, 0.3845], ["C", 0.0, 0.3333, 0.3845], ["H", 0.1667, 0.6667, 0.3598], ["H", 0.3333, 0.0, 0.3598], ["H", 0.1667, 0.1667, 0.3598], ["H", 0.3333, 0.5, 0.3598], ["H", 0.5, 0.8333, 0.3598], ["H", 0.5, 0.3333, 0.3598], ["H", 0.6667, 0.6667, 0.3598], ["H", 0.8333, 0.0, 0.3598], ["H", 0.6667, 0.1667, 0.3598], ["H", 0.8333, 0.5, 0.3598], ["H", 0.0, 0.8333, 0.3598], ["H", 0.0, 0.3333, 0.3598], ["Si", 1.0, 0.4987, 0.9995], ["Si", 0.1691, 0.8325, 0.0007], ["Si", 0.0026, 0.9976, 0.9988], ["Si", 0.1627, 0.3309, 0.9988], ["Si", 0.3339, 0.6665, 0.0004], ["Si", 0.3339, 0.1682, 0.9991], ["Si", 0.5024, 0.4989, 0.9993], ["Si", 0.6668, 0.8334, 0.0004], ["Si", 0.4996, 0.9963, 0.0008], ["Si", 0.667, 0.3346, 0.9993], ["Si", 0.8349, 0.6664, 0.9999], ["Si", 0.8345, 0.1668, 0.0011], ["C", 0.1663, 0.6653, 0.0145], ["C", 0.3344, 0.0007, 0.0139], ["C", 0.1661, 0.1663, 0.0138], ["C", 0.3328, 0.4976, 0.0128], ["C", 0.5003, 0.8316, 0.0154], ["C", 0.5003, 0.3323, 0.0143], ["C", 0.6682, 0.667, 0.014], ["C", 0.8363, 0.0, 0.0139], ["C", 0.6664, 0.1661, 0.0137], ["C", 0.8343, 0.5001, 0.0141], ["C", 0.0016, 0.8321, 0.014], ["C", 0.9999, 0.3331, 0.0146], ["Si", 0.1662, 0.6662, 0.0579], ["Si", 0.3336, 0.0003, 0.0577], ["Si", 0.1663, 0.1667, 0.0574], ["Si", 0.3331, 0.499, 0.0573], ["Si", 0.4999, 0.8328, 0.0582], ["Si", 0.4999, 0.333, 0.0576], ["Si", 0.6669, 0.6665, 0.0577], ["Si", 0.8343, 0.0001, 0.0577], ["Si", 0.6663, 0.1667, 0.0577], ["Si", 0.8335, 0.5001, 0.0577], ["Si", 0.0001, 0.8329, 0.0578], ["Si", 0.0001, 0.3332, 0.058], ["C", 0.1667, 0.5, 0.0723], ["C", 0.3333, 0.8333, 0.0723], ["C", 0.1667, 1.0, 0.0723], ["C", 0.3333, 0.3333, 0.0723], ["C", 0.5, 0.6667, 0.0723], ["C", 0.5, 0.1667, 0.0723], ["C", 0.6667, 0.5, 0.0723], ["C", 0.8333, 0.8333, 0.0723], ["C", 0.6667, 1.0, 0.0723], ["C", 0.8333, 0.3333, 0.0723], ["C", 0.0, 0.6667, 0.0723], ["C", 0.0, 0.1667, 0.0723], ["Si", 0.1667, 0.5, 0.1159], ["Si", 0.3333, 0.8333, 0.1159], ["Si", 0.1667, 1.0, 0.1159], ["Si", 0.3333, 0.3333, 0.1159], ["Si", 0.5, 0.6667, 0.1159], ["Si", 0.5, 0.1667, 0.1159], ["Si", 0.6667, 0.5, 0.1159], ["Si", 0.8333, 0.8333, 0.1159], ["Si", 0.6667, 1.0, 0.1159], ["Si", 0.8333, 0.3333, 0.1159], ["Si", 0.0, 0.6667, 0.1159], ["Si", 0.0, 0.1667, 0.1159], ["C", 0.1667, 0.6667, 0.1304], ["C", 0.3333, 0.0, 0.1304], ["C", 0.1667, 0.1667, 0.1304], ["C", 0.3333, 0.5, 0.1304], ["C", 0.5, 0.8333, 0.1304], ["C", 0.5, 0.3333, 0.1304], ["C", 0.6667, 0.6667, 0.1304], ["C", 0.8333, 0.0, 0.1304], ["C", 0.6667, 0.1667, 0.1304], ["C", 0.8333, 0.5, 0.1304], ["C", 0.0, 0.8333, 0.1304], ["C", 0.0, 0.3333, 0.1304], ["Si", 0.1667, 0.6667, 0.1739], ["Si", 0.3333, 0.0, 0.1739], ["Si", 0.1667, 0.1667, 0.1739], ["Si", 0.3333, 0.5, 0.1739], ["Si", 0.5, 0.8333, 0.1739], ["Si", 0.5, 0.3333, 0.1739], ["Si", 0.6667, 0.6667, 0.1739], ["Si", 0.8333, 0.0, 0.1739], ["Si", 0.6667, 0.1667, 0.1739], ["Si", 0.8333, 0.5, 0.1739], ["Si", 0.0, 0.8333, 0.1739], ["Si", 0.0, 0.3333, 0.1739], ["C", 1.0, 0.5, 0.1882], ["C", 0.1667, 0.8333, 0.1882], ["C", 0.0, 0.0, 0.1882], ["C", 0.1667, 0.3333, 0.1882], ["C", 0.3333, 0.6667, 0.1882], ["C", 0.3333, 0.1667, 0.1882], ["C", 0.5, 0.5, 0.1882], ["C", 0.6667, 0.8333, 0.1882], ["C", 0.5, 1.0, 0.1882], ["C", 0.6667, 0.3333, 0.1882], ["C", 0.8333, 0.6667, 0.1882], ["C", 0.8333, 0.1667, 0.1882], ["Si", 1.0, 0.5, 0.2318], ["Si", 0.1667, 0.8333, 0.2318], ["Si", 0.0, 0.0, 0.2318], ["Si", 0.1667, 0.3333, 0.2318], ["Si", 0.3333, 0.6667, 0.2318], ["Si", 0.3333, 0.1667, 0.2318], ["Si", 0.5, 0.5, 0.2318], ["Si", 0.6667, 0.8333, 0.2318], ["Si", 0.5, 1.0, 0.2318], ["Si", 0.6667, 0.3333, 0.2318], ["Si", 0.8333, 0.6667, 0.2318], ["Si", 0.8333, 0.1667, 0.2318], ["C", 0.1667, 0.6667, 0.2464], ["C", 0.3333, 0.0, 0.2464], ["C", 0.1667, 0.1667, 0.2464], ["C", 0.3333, 0.5, 0.2464], ["C", 0.5, 0.8333, 0.2464], ["C", 0.5, 0.3333, 0.2464], ["C", 0.6667, 0.6667, 0.2464], ["C", 0.8333, 0.0, 0.2464], ["C", 0.6667, 0.1667, 0.2464], ["C", 0.8333, 0.5, 0.2464], ["C", 0.0, 0.8333, 0.2464], ["C", 0.0, 0.3333, 0.2464], ["H", 0.1667, 0.6667, 0.271], ["H", 0.3333, 0.0, 0.271], ["H", 0.1667, 0.1667, 0.271], ["H", 0.3333, 0.5, 0.271], ["H", 0.5, 0.8333, 0.271], ["H", 0.5, 0.3333, 0.271], ["H", 0.6667, 0.6667, 0.271], ["H", 0.8333, 0.0, 0.271], ["H", 0.6667, 0.1667, 0.271], ["H", 0.8333, 0.5, 0.271], ["H", 0.0, 0.8333, 0.271], ["H", 0.0, 0.3333, 0.271], ["O", 0.8211, 0.6698, 0.6694], ["O", 0.9963, 0.2433, 0.8412], ["O", 0.549, 0.6814, 0.8471], ["Hf", 0.9722, 0.3365, 0.9308], ["Zr", 0.3989, 0.5239, 0.8839], ["O", 0.5649, 0.6611, 0.7872], ["O", 0.6475, 0.9724, 0.7246], ["O", 0.7516, 0.9118, 0.9021], ["O", 0.3318, 0.6776, 0.9632], ["O", 0.788, 0.1848, 0.9052], ["O", 0.6695, 0.3654, 0.897], ["O", 0.7626, 0.3179, 0.8431], ["O", 0.5084, 0.9706, 0.9054], ["Hf", 0.1862, 0.6588, 0.8701], ["O", 0.5465, 0.337, 0.7887], ["O", 0.1387, 0.3168, 0.9605], ["O", 0.0633, 0.8114, 0.723], ["O", 0.3423, 0.8387, 0.7223], ["Hf", 0.0758, 0.4597, 0.7619], ["Hf", 0.8564, 0.0237, 0.7036], ["O", 0.2444, 0.5118, 0.8514], ["Zr", 0.9999, 0.3566, 0.6931], ["O", 0.9994, 0.4772, 0.894], ["O", 0.8426, 0.1604, 0.6686], ["O", 0.3471, 0.1034, 0.7238], ["Hf", 0.1907, 0.1839, 0.931], ["O", 0.1123, 0.0023, 0.9067], ["O", 0.9288, 0.2101, 0.7257], ["Hf", 0.9851, 0.68, 0.7969], ["O", 0.7108, 0.0647, 0.8475], ["O", 0.4884, 0.8567, 0.779], ["Hf", 0.1884, 0.3464, 0.8197], ["Hf", 0.335, 0.8156, 0.9333], ["Hf", 0.6038, 0.5269, 0.8102], ["O", 0.6629, 0.1658, 0.7793], ["O", 0.3333, 0.6592, 0.9025], ["O", 0.6107, 0.2151, 0.727], ["O", 0.3321, 0.3368, 0.9029], ["O", 0.998, 0.0028, 0.6704], ["O", 0.5209, 0.6854, 0.7214], ["O", 0.4018, 0.3902, 0.8313], ["O", 0.8108, 0.9959, 0.7839], ["O", 0.8407, 0.6686, 0.9611], ["O", 0.506, 0.9922, 0.668], ["Hf", 0.4729, 0.0244, 0.7514], ["O", 0.2567, 0.5241, 0.7916], ["O", 0.6568, 0.3193, 0.6674], ["O", 0.0086, 0.5277, 0.6683], ["Hf", 0.1604, 0.9979, 0.7008], ["O", 0.0531, 0.0623, 0.7301], ["Hf", 0.7314, 0.3773, 0.7576], ["Zr", 0.6084, 0.153, 0.8748], ["O", 0.5131, 0.4899, 0.6702], ["O", 0.8952, 0.929, 0.8527], ["O", 0.8325, 0.1692, 0.9624], ["O", 0.4977, 0.981, 0.9626], ["O", 0.749, 0.594, 0.8441], ["O", 0.1674, 0.7792, 0.905], ["O", 0.0199, 0.6311, 0.8409], ["O", 0.1758, 0.8323, 0.962], ["O", 0.0148, 0.9881, 0.9609], ["Hf", 0.4837, 0.8243, 0.6942], ["O", 0.0335, 0.2641, 0.7839], ["O", 0.3284, 0.7913, 0.8396], ["O", 0.1477, 0.3319, 0.6692], ["O", 0.8976, 0.4092, 0.7896], ["O", 0.6287, 0.4651, 0.7248], ["O", 0.0085, 0.8698, 0.7906], ["Hf", 0.0239, 0.8258, 0.9303], ["O", 0.0393, 0.2173, 0.9065], ["O", 0.5204, 0.5008, 0.962], ["O", 0.9156, 0.4625, 0.7295], ["Hf", 0.8893, 0.0895, 0.8738], ["O", 0.6684, 0.8482, 0.9631], ["Zr", 0.1306, 0.6882, 0.7071], ["Hf", 0.6459, 0.8296, 0.7579], ["O", 0.1187, 0.6635, 0.7688], ["O", 0.6704, 0.8338, 0.6698], ["Hf", 0.3836, 0.1779, 0.813], ["Hf", 0.5088, 0.2815, 0.6983], ["Zr", 0.6692, 0.5023, 0.9344], ["O", 0.1698, 0.8418, 0.6693], ["O", 0.1671, 0.5123, 0.72], ["Hf", 0.7437, 0.7527, 0.8728], ["O", 0.3531, 0.027, 0.7845], ["O", 0.6728, 0.3506, 0.9618], ["O", 0.8621, 0.6753, 0.9004], ["O", 0.9985, 0.4869, 0.9619], ["Hf", 0.8414, 0.4925, 0.8696], ["Hf", 0.8185, 0.2, 0.8091], ["Hf", 0.6693, 0.6416, 0.7004], ["O", 0.797, 0.8303, 0.7268], ["Hf", 0.0155, 0.0457, 0.7757], ["O", 0.3255, 0.1725, 0.9618], ["Hf", 0.4142, 0.7075, 0.8134], ["Zr", 0.6778, 0.9982, 0.9347], ["O", 0.7818, 0.5753, 0.781], ["O", 0.3232, 0.6752, 0.6681], ["O", 0.1882, 0.1611, 0.805], ["O", 0.3263, 0.1649, 0.6684], ["O", 0.4426, 0.1326, 0.8518], ["O", 0.592, 0.6025, 0.9033]]}, "definitions": "The barrier for holes is the channel's valence edge less the insulator's, and that for electrons is the insulator's conduction edge less the channel's. By our own rule, the glass's valence edge passes over one filled level for every 20 anions, which in oxides usually puts it 0.2 to 0.7 eV under the highest, and with nitrogen can put it further. Its conduction edge passes over up to as many empty levels that are spread over fewer than ten atoms.", "run_times": ["r²SCAN and HSE06 on the channel's crystal (8 atoms): 8 s on 16 vCPUs (Intel Xeon).", "melt, quench and vibrations of the glass with PET-MAD, 6 runs (105 atoms): 1,433 to 2,146 s each on 4 vCPUs (AMD EPYC).", "r²SCAN relaxation of the glass in the DFT code, 6 runs (105 atoms): 159 to 619 s each on 16 vCPUs (AMD EPYC, Intel Xeon).", "levels of the glass in the DFT code, once with HSE06 and twice with dielectric-dependent PBE0, 6 runs (105 atoms): 418 to 557 s each on 16 vCPUs (AMD EPYC).", "melt and quench of the insulator on the channel with PET-MAD, 10 runs (270 atoms): 1,040 to 2,399 s each on 16 vCPUs (AMD EPYC, Intel Xeon).", "r²SCAN relaxation of the stack in the DFT code, 10 runs (366 atoms): 287 to 881 s each on 16 vCPUs (AMD EPYC, Intel Xeon)."]}